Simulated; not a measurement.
{"material": "amorphous Si₈₈P₇Al₅ oxide", "family": "silicate glasses and oxynitrides", "design": {"base": "Si", "second": "Al", "second_percent": 5, "third": "P", "third_percent": 7, "fourth": null, "fourth_percent": 0, "nitrogen": 0}, "nominal_atomic_percent": {"Al": 1.66, "O": 66.78, "P": 2.33, "Si": 29.24}, "method": "One cell of this glass, which learned potentials quenched from the melt and DFT then relaxed. One cell's values scatter about the glass's. Springs kept the hot anions from pairing. So fast a quench leaves more disorder than a real glass has, and the composition may really crystallise or unmix. VASP then calculated the cells in r²SCAN+rVV10 at one k-point, without spin. A cell counts as relaxed if no force is over 0.15 eV/Å. A learned potential proposes how the ions follow a strain or a field, and directions in which it slides are pinned. That can leave one cell's modulus a fifth too high. The moduli are Voigt's averages, an upper bound. Neighbours are counted within 1.32 times the cation's usual distance to its three nearest anions, and their means are over the cations. The mean bond length averages each kind of bond's median. The formation energy is from the elements' crystals and molecules, whose runs had their own cutoff and k-meshes, with no correction. The electrons' responses are plain r²SCAN's. The spectrum is of independent electrons on a finer mesh, with the empty bands raised by HSE06's shift. Tauc's line is fitted where α is 30,000 to 200,000 per cm, and no gap is given where it ends well below the cells' lowest transitions. The index is at 633 nm, from ε∞ in a finite field, with that spectrum's dispersion.", "check_against_measurements": {"summary": "Against measurements on dense films and bulk glasses of oxides and oxynitrides, this method's mean error, and its root-mean-square error in a change, were: density 1% low and 5% (45 cases); Young's modulus 18% low and 21% (29 cases); index 1% high and 3% (34 cases); dielectric constant κ 3% low and 37% (76 cases); Tauc gap 13% low and 23% (31 cases, and 1 with no value). Over amorphous materials of all sorts, they were 1% high and 2% for 50 bond lengths, and 1% high and 13% for 53 coordination numbers. No formation energy or thermal conductivity was compared.", "properties": {"density": {"bar": "met", "least_change_taken_as_resolved": "12%"}, "Young's modulus": {"bar": "missed, with an error in a change of 21% (23% among films), against a bar of 11% and 64% for predicting no change", "least_change_taken_as_resolved": "26%"}, "refractive index": {"bar": "missed, with an error in a change of 4.1% among films, against a bar of 3.5% and 19% for predicting no change", "least_change_taken_as_resolved": "7%"}, "dielectric constant κ": {"bar": "missed, with an error in a change of 37% (45% among films), against a bar of 15% and 90% for predicting no change", "least_change_taken_as_resolved": "57%"}, "Tauc gap": {"bar": "missed, with an error in a change of 23%, against a bar of 9% and 39% for predicting no change", "least_change_taken_as_resolved": "26%"}, "mean bond length": {"bar": "missed, with an error in a change of 2.7% among films, against a bar of 2% and 22% for predicting no change", "least_change_taken_as_resolved": "4%"}, "mean coordination number": {"bar": "missed, with an error in a change of 13% (15% among films), against a bar of 10% and 69% for predicting no change", "least_change_taken_as_resolved": "17%"}}}, "atoms_in_the_cell": {"Al": 2, "O": 66, "P": 2, "Si": 29}, "density_g_per_cm3": 2.252, "youngs_modulus_gpa": 57.784, "mean_coordination": 3.97, "mean_bond_length_angstrom": 1.62, "formation_energy_ev_per_atom": -2.928, "static_dielectric_constant": 3.913, "refractive_index": 1.472, "tauc_gap_ev": 7.445, "bulk_modulus_gpa": 35.694, "shear_modulus_gpa": 23.486, "electronic_dielectric_constant": 2.144, "hse06_gap_between_levels_at_gamma_ev": 6.444, "failures": [], "structure_from_the_learned_potential": {"cubic_cell_side_angstrom": 11.373, "positions_angstrom": {"Al": [[0.191, 7.951, 7.605], [1.868, 0.001, 5.734]], "O": [[0.363, 0.484, 5.123], [1.424, 1.118, 0.955], [9.991, 6.354, 3.637], [7.385, 9.347, 5.965], [7.341, 10.832, 3.672], [7.695, 5.104, 3.949], [8.766, 6.778, 10.477], [5.52, 9.54, 1.406], [3.975, 7.523, 1.396], [0.549, 3.521, 1.127], [6.33, 10.754, 7.928], [0.073, 6.032, 1.287], [3.153, 1.082, 5.412], [8.374, 0.673, 7.722], [3.543, 7.892, 4.072], [2.599, 3.063, 10.882], [9.589, 10.415, 4.955], [5.574, 6.508, 3.334], [8.055, 3.279, 7.51], [1.411, 0.408, 7.575], [3.743, 5.813, 6.768], [3.773, 10.331, 3.32], [8.442, 8.439, 3.704], [8.32, 6.823, 1.663], [0.883, 4.971, 10.505], [3.173, 5.536, 2.818], [0.597, 9.42, 8.353], [9.959, 1.12, 3.293], [2.852, 3.606, 4.48], [3.057, 2.964, 2.017], [8.044, 9.038, 0.214], [8.078, 10.899, 9.852], [10.48, 2.016, 7.319], [3.49, 10.993, 0.769], [6.521, 1.478, 9.337], [7.803, 5.891, 7.585], [11.341, 10.449, 2.922], [6.259, 7.231, 0.119], [10.043, 5.337, 8.661], [8.637, 1.929, 5.412], [5.799, 4.957, 5.571], [3.207, 9.86, 8.38], [1.296, 6.686, 7.412], [5.69, 4.514, 8.153], [7.742, 0.181, 1.086], [9.655, 5.166, 5.915], [4.9, 9.741, 5.644], [1.109, 9.798, 0.77], [4.152, 3.151, 6.666], [1.512, 2.794, 6.517], [5.398, 8.463, 7.846], [9.987, 4.483, 11.236], [2.298, 9.735, 5.476], [5.47, 0.643, 2.259], [10.055, 10.609, 0.434], [9.986, 7.505, 7.173], [5.23, 3.947, 3.249], [1.759, 11.205, 10.085], [2.606, 4.695, 8.701], [4.558, 8.884, 10.432], [7.798, 4.455, 9.804], [10.379, 8.382, 1.851], [3.316, 7.245, 8.938], [7.598, 2.034, 3.004], [0.889, 2.661, 9.045], [9.729, 3.661, 3.745]], "P": [[7.247, 0.35, 8.771], [0.036, 4.846, 0.456]], "Si": [[3.642, 9.406, 4.65], [0.674, 1.984, 7.606], [1.742, 10.498, 8.654], [6.098, 5.122, 4.0], [9.171, 5.27, 10.053], [9.336, 7.507, 2.717], [5.073, 8.281, 0.472], [11.027, 9.802, 1.483], [4.047, 6.896, 2.897], [9.269, 5.097, 4.335], [9.395, 6.013, 7.28], [8.899, 2.027, 6.987], [1.933, 2.642, 0.93], [8.157, 9.756, 4.583], [3.6, 4.002, 3.12], [2.694, 6.134, 7.947], [8.47, 10.568, 0.053], [7.853, 7.45, 0.259], [4.544, 10.727, 1.965], [1.77, 3.83, 9.734], [10.668, 11.295, 4.106], [2.945, 2.624, 5.742], [4.824, 4.607, 6.788], [7.066, 0.577, 2.507], [1.957, 11.098, 0.315], [6.012, 9.57, 6.806], [4.155, 8.618, 8.893], [7.282, 4.484, 8.265], [8.967, 2.243, 3.857]]}}, "structure_relaxed_by_dft": {"cubic_cell_side_angstrom": 11.357, "positions_angstrom": {"Al": [[0.181, 7.945, 7.59], [1.865, 0.0, 5.729]], "O": [[0.366, 0.489, 5.113], [1.406, 1.104, 0.963], [9.974, 6.368, 3.652], [7.364, 9.329, 5.94], [7.319, 10.838, 3.667], [7.695, 5.095, 3.96], [8.76, 6.765, 10.456], [5.521, 9.529, 1.403], [3.969, 7.516, 1.39], [0.553, 3.517, 1.137], [6.323, 10.714, 7.928], [0.079, 6.019, 1.311], [3.153, 1.078, 5.41], [8.336, 0.67, 7.694], [3.547, 7.874, 4.065], [2.599, 3.053, 10.881], [9.573, 10.406, 4.94], [5.575, 6.493, 3.323], [8.02, 3.273, 7.491], [1.407, 0.409, 7.563], [3.722, 5.805, 6.749], [3.767, 10.317, 3.31], [8.415, 8.445, 3.669], [8.307, 6.806, 1.656], [0.885, 4.964, 10.509], [3.182, 5.515, 2.798], [0.599, 9.406, 8.343], [9.95, 1.121, 3.274], [2.863, 3.611, 4.49], [3.049, 2.929, 2.039], [8.038, 9.029, 0.206], [8.065, 10.904, 9.836], [10.453, 2.013, 7.321], [3.492, 10.985, 0.761], [6.484, 1.471, 9.303], [7.794, 5.884, 7.586], [11.333, 10.43, 2.912], [6.25, 7.221, 0.102], [10.039, 5.317, 8.654], [8.635, 1.938, 5.391], [5.791, 4.949, 5.57], [3.209, 9.845, 8.352], [1.273, 6.672, 7.399], [5.67, 4.531, 8.16], [7.738, 0.183, 1.086], [9.651, 5.147, 5.919], [4.877, 9.732, 5.644], [1.121, 9.766, 0.763], [4.15, 3.143, 6.678], [1.509, 2.793, 6.513], [5.391, 8.426, 7.827], [9.979, 4.479, 11.24], [2.279, 9.716, 5.46], [5.458, 0.659, 2.248], [10.054, 10.601, 0.422], [9.957, 7.502, 7.168], [5.234, 3.931, 3.25], [1.763, 11.193, 10.069], [2.598, 4.686, 8.692], [4.546, 8.874, 10.412], [7.795, 4.431, 9.798], [10.362, 8.368, 1.834], [3.3, 7.23, 8.926], [7.594, 2.053, 2.988], [0.88, 2.659, 9.043], [9.738, 3.668, 3.726]], "P": [[7.225, 0.347, 8.752], [0.041, 4.841, 0.473]], "Si": [[3.63, 9.389, 4.639], [0.664, 1.986, 7.6], [1.747, 10.488, 8.64], [6.099, 5.11, 3.999], [9.165, 5.252, 10.047], [9.32, 7.5, 2.706], [5.067, 8.272, 0.465], [11.02, 9.782, 1.472], [4.045, 6.882, 2.888], [9.271, 5.094, 4.337], [9.386, 6.0, 7.28], [8.875, 2.027, 6.97], [1.93, 2.625, 0.942], [8.138, 9.752, 4.564], [3.605, 3.984, 3.12], [2.675, 6.121, 7.932], [8.465, 10.56, 0.046], [7.845, 7.44, 0.251], [4.543, 10.718, 1.957], [1.77, 3.822, 9.733], [10.658, 11.281, 4.091], [2.947, 2.62, 5.745], [4.813, 4.606, 6.788], [7.054, 0.596, 2.498], [1.956, 11.078, 0.315], [6.0, 9.545, 6.795], [4.148, 8.597, 8.873], [7.262, 4.477, 8.264], [8.967, 2.253, 3.836]]}}, "run_times": ["melt and quench on the learned potential PET-MAD-S 1.6 (with VASP's single points, to correct its pressure), 6 runs (99 to 100 atoms): 2,520 to 10,606 s each on 4 vCPUs (AMD EPYC, Intel Xeon).", "r²SCAN+rVV10 relaxation in VASP, 6 runs (99 to 100 atoms): 220 to 694 s each on 16 vCPUs (AMD EPYC, Intel Xeon).", "r²SCAN response to a field in VASP, 4 runs (99 to 100 atoms): 697 to 1,661 s each on 16 vCPUs (AMD EPYC, Intel Xeon).", "r²SCAN response to a field in VASP (again, by damped steps, as the Born charges had missed their sum rule), 4 runs (99 to 100 atoms): 1,092 to 3,605 s each on 16 vCPUs (AMD EPYC, Intel Xeon).", "r²SCAN+rVV10 force constants in VASP, 4 runs (99 to 100 atoms): 594 to 1,186 s each on 16 vCPUs (AMD EPYC).", "r²SCAN+rVV10 elastic constants in VASP, 6 runs (99 to 100 atoms): 789 to 1,532 s each on 16 vCPUs (AMD EPYC).", "HSE06 levels in VASP, 4 runs (99 to 100 atoms): 146 to 170 s each on 16 vCPUs (AMD EPYC).", "r²SCAN optical spectrum in VASP, 4 runs (99 to 100 atoms): 535 to 768 s each on 16 vCPUs (AMD EPYC, Intel Xeon)."]}